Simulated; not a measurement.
{"material": "amorphous Si₀.₉Lu₀.₁O₁.₉₅ on GaN", "family": "amorphous insulators on GaN and silicon carbide", "design": {"channel": "GaN", "host": "Si", "guest": "Lu", "share": 0.1, "nitrogen": 0}, "what": "one periodic stack of amorphous Si₀.₉Lu₀.₁O₁.₉₅ and GaN(0001), with two interfaces", "formula": "Ga120Lu4H18N120O87Si36", "method": "Quenched from the melt with the learned potential PET-MAD, and partly relaxed in r²SCAN with the channel's inner planes held. The barriers use this stack's line-up, HSE06 edges for the channel, and dielectric-dependent PBE0 edges for the vibrating glass. The channel is two mirrored halves, whose backs are capped with hydrogen and face each other across a gap.", "check_against_measurements": {"summary": "Barriers for holes were compared with 18 photoemission values from three groups, mostly of simple oxides on GaN. A change of insulator within one group's values was 0.63 eV off, against 1.03 eV for predicting no change, but among the metal oxides alone it was hardly better than predicting no change. Barriers for electrons failed the same check (1.6 eV off, no better than no change), and oxynitrides, the interface's own dipole and the other properties are unchecked.", "properties": {"barrier for holes": {"bar": "missed, with an error in a change of 0.63 eV, where 0.5 was allowed and predicting no change gives 1.03", "least_change_taken_as_resolved": "0.65 eV"}}, "failed": {"barrier for electrons": "an error in a change of 1.63 eV, against a bar of 0.50 and 1.60 for predicting no change"}}, "known_limit": "Against 12 measured cases on GaN and SiC, ten of this method's conduction edges were within about 0.8 eV, as often high as low. MgO's was about 3 eV too low, and that of an oxide of Al and Ti 1.5 eV too high. So a change in the barrier for electrons between insulators was no better than predicting none.", "caveats": ["By our own rule, a cell is partly crystallised if its cations' strongest Bragg peak is over half a perfect crystal's. Glassy ones have 0.15 to 0.4 of it, and some lie between.", "The hybrid's gaps of these glasses can miss those of real films by about 2 eV either way. Silica's is 9.9 eV against a measured 8.9 (Afanas'ev and Stesmans, 2000), and MgO's barriers on GaN are 2.3 eV for holes and 0.1 for electrons, against a measured 1.2 and 2.8 (Supardan and colleagues, 2019)."], "against_photoemission": "This very pair wasn't compared. In the check's SiO₂ on GaN, the barrier for holes is within 0.1 eV of the median of 2 series of measurements (whose values span 1.2 eV). This design may miss by another amount.", "quench_ps": 13.8, "partly_crystallised": false, "strongest_bragg_peak_of_the_cations": 0.271, "barriers_ev": {"electrons": 3.312, "holes": 2.441}, "r2scan_gap_at_one_k_point_ev": 2.143, "largest_force_left_ev_angstrom": 0.054, "structure_from_learned_potential": {"lattice_angstrom": [[9.567, 5.524, 0.0], [-9.567, 5.524, 0.0], [0.0, 0.0, 47.656]], "sites_fractional": [["Ga", 0.001, 0.4992, 0.5828], ["Ga", 0.1707, 0.8387, 0.5879], ["Ga", 0.0047, 0.9965, 0.5909], ["Ga", 0.1784, 0.3397, 0.5907], ["Ga", 0.3387, 0.6662, 0.5879], ["Ga", 0.3376, 0.1692, 0.5895], ["Ga", 0.5069, 0.5012, 0.5844], ["Ga", 0.6702, 0.8319, 0.582], ["Ga", 0.5009, 0.9961, 0.591], ["Ga", 0.6689, 0.3326, 0.5902], ["Ga", 0.8421, 0.6685, 0.5878], ["Ga", 0.8354, 0.1657, 0.5932], ["N", 0.1709, 0.6667, 0.5759], ["N", 0.3415, 0.0044, 0.5752], ["N", 0.1671, 0.1679, 0.5768], ["N", 0.3374, 0.5029, 0.5732], ["N", 0.5024, 0.832, 0.5744], ["N", 0.5059, 0.3329, 0.5745], ["N", 0.6779, 0.6703, 0.5733], ["N", 0.838, 0.0019, 0.5767], ["N", 0.6697, 0.1635, 0.5774], ["N", 0.8344, 0.4977, 0.5744], ["N", 0.0063, 0.8355, 0.5737], ["N", 0.0036, 0.3315, 0.5773], ["Ga", 0.1682, 0.6681, 0.5338], ["Ga", 0.3352, 0.0016, 0.5346], ["Ga", 0.1669, 0.1667, 0.5354], ["Ga", 0.3328, 0.5, 0.5334], ["Ga", 0.4991, 0.8337, 0.5334], ["Ga", 0.5006, 0.3318, 0.534], ["Ga", 0.6684, 0.6664, 0.5327], ["Ga", 0.8364, 0.0026, 0.5346], ["Ga", 0.6671, 0.166, 0.5358], ["Ga", 0.8316, 0.4993, 0.5336], ["Ga", 0.001, 0.8343, 0.5339], ["Ga", 0.0006, 0.331, 0.5348], ["N", 0.0, 0.5, 0.5208], ["N", 0.1667, 0.8333, 0.5208], ["N", 0.0, 0.0, 0.5208], ["N", 0.1667, 0.3333, 0.5208], ["N", 0.3333, 0.6667, 0.5208], ["N", 0.3333, 0.1667, 0.5208], ["N", 0.5, 0.5, 0.5208], ["N", 0.6667, 0.8333, 0.5208], ["N", 0.5, 0.0, 0.5208], ["N", 0.6667, 0.3333, 0.5208], ["N", 0.8333, 0.6667, 0.5208], ["N", 0.8333, 0.1667, 0.5208], ["Ga", 0.0, 0.5, 0.4798], ["Ga", 0.1667, 0.8333, 0.4798], ["Ga", 0.0, 0.0, 0.4798], ["Ga", 0.1667, 0.3333, 0.4798], ["Ga", 0.3333, 0.6667, 0.4798], ["Ga", 0.3333, 0.1667, 0.4798], ["Ga", 0.5, 0.5, 0.4798], ["Ga", 0.6667, 0.8333, 0.4798], ["Ga", 0.5, 0.0, 0.4798], ["Ga", 0.6667, 0.3333, 0.4798], ["Ga", 0.8333, 0.6667, 0.4798], ["Ga", 0.8333, 0.1667, 0.4798], ["N", 0.1667, 0.6667, 0.4663], ["N", 0.3333, 1.0, 0.4663], ["N", 0.1667, 0.1667, 0.4663], ["N", 0.3333, 0.5, 0.4663], ["N", 0.5, 0.8333, 0.4663], ["N", 0.5, 0.3333, 0.4663], ["N", 0.6667, 0.6667, 0.4663], ["N", 0.8333, 1.0, 0.4663], ["N", 0.6667, 0.1667, 0.4663], ["N", 0.8333, 0.5, 0.4663], ["N", 0.0, 0.8333, 0.4663], ["N", 1.0, 0.3333, 0.4663], ["Ga", 0.1667, 0.6667, 0.4253], ["Ga", 0.3333, 1.0, 0.4253], ["Ga", 0.1667, 0.1667, 0.4253], ["Ga", 0.3333, 0.5, 0.4253], ["Ga", 0.5, 0.8333, 0.4253], ["Ga", 0.5, 0.3333, 0.4253], ["Ga", 0.6667, 0.6667, 0.4253], ["Ga", 0.8333, 1.0, 0.4253], ["Ga", 0.6667, 0.1667, 0.4253], ["Ga", 0.8333, 0.5, 0.4253], ["Ga", 0.0, 0.8333, 0.4253], ["Ga", 1.0, 0.3333, 0.4253], ["N", 0.0, 0.5, 0.4118], ["N", 0.1667, 0.8333, 0.4118], ["N", 0.0, 0.0, 0.4118], ["N", 0.1667, 0.3333, 0.4118], ["N", 0.3333, 0.6667, 0.4118], ["N", 0.3333, 0.1667, 0.4118], ["N", 0.5, 0.5, 0.4118], ["N", 0.6667, 0.8333, 0.4118], ["N", 0.5, 0.0, 0.4118], ["N", 0.6667, 0.3333, 0.4118], ["N", 0.8333, 0.6667, 0.4118], ["N", 0.8333, 0.1667, 0.4118], ["Ga", 0.0, 0.5, 0.3708], ["Ga", 0.1667, 0.8333, 0.3708], ["Ga", 0.0, 0.0, 0.3708], ["Ga", 0.1667, 0.3333, 0.3708], ["Ga", 0.3333, 0.6667, 0.3708], ["Ga", 0.3333, 0.1667, 0.3708], ["Ga", 0.5, 0.5, 0.3708], ["Ga", 0.6667, 0.8333, 0.3708], ["Ga", 0.5, 0.0, 0.3708], ["Ga", 0.6667, 0.3333, 0.3708], ["Ga", 0.8333, 0.6667, 0.3708], ["Ga", 0.8333, 0.1667, 0.3708], ["N", 0.1667, 0.6667, 0.3573], ["N", 0.3333, 1.0, 0.3573], ["N", 0.1667, 0.1667, 0.3573], ["N", 0.3333, 0.5, 0.3573], ["N", 0.5, 0.8333, 0.3573], ["N", 0.5, 0.3333, 0.3573], ["N", 0.6667, 0.6667, 0.3573], ["N", 0.8333, 1.0, 0.3573], ["N", 0.6667, 0.1667, 0.3573], ["N", 0.8333, 0.5, 0.3573], ["N", 0.0, 0.8333, 0.3573], ["N", 1.0, 0.3333, 0.3573], ["H", 0.3333, 1.0, 0.3359], ["H", 0.1667, 0.1667, 0.3359], ["H", 0.3333, 0.5, 0.3359], ["H", 0.5, 0.8333, 0.3359], ["H", 0.6667, 0.6667, 0.3359], ["H", 0.6667, 0.1667, 0.3359], ["H", 0.8333, 0.5, 0.3359], ["H", 0.0, 0.8333, 0.3359], ["H", 1.0, 0.3333, 0.3359], ["Ga", 0.9949, 0.504, 0.003], ["Ga", 0.158, 0.8286, 0.0012], ["Ga", 0.9868, 0.0025, 0.9959], ["Ga", 0.1536, 0.3327, 0.9985], ["Ga", 0.3268, 0.665, 0.9997], ["Ga", 0.333, 0.1677, 0.9984], ["Ga", 0.4982, 0.5038, 0.999], ["Ga", 0.6609, 0.8309, 0.9992], ["Ga", 0.4979, 0.9983, 0.0027], ["Ga", 0.6637, 0.3408, 0.0016], ["Ga", 0.8348, 0.675, 0.9976], ["Ga", 0.8235, 0.1684, 0.005], ["N", 0.164, 0.6674, 0.0148], ["N", 0.328, 0.9984, 0.0125], ["N", 0.1618, 0.1661, 0.0098], ["N", 0.3258, 0.4968, 0.0121], ["N", 0.4948, 0.8293, 0.0138], ["N", 0.4917, 0.3345, 0.0136], ["N", 0.6662, 0.6677, 0.0129], ["N", 0.825, 0.0007, 0.0139], ["N", 0.657, 0.17, 0.0156], ["N", 0.8291, 0.5079, 0.0141], ["N", 0.9982, 0.8427, 0.013], ["N", 0.9927, 0.3338, 0.0157], ["Ga", 0.1672, 0.667, 0.0551], ["Ga", 0.3322, 0.0, 0.0542], ["Ga", 0.1654, 0.166, 0.0527], ["Ga", 0.3324, 0.4993, 0.0535], ["Ga", 0.4998, 0.832, 0.0545], ["Ga", 0.4983, 0.3336, 0.0543], ["Ga", 0.6673, 0.6666, 0.0538], ["Ga", 0.8328, 0.9989, 0.0545], ["Ga", 0.6653, 0.1674, 0.0558], ["Ga", 0.8327, 0.5019, 0.0547], ["Ga", 0.9991, 0.8347, 0.0538], ["Ga", 0.0003, 0.3338, 0.0556], ["N", 0.0, 0.5, 0.0679], ["N", 0.1667, 0.8333, 0.0679], ["N", 0.0, 0.0, 0.0679], ["N", 0.1667, 0.3333, 0.0679], ["N", 0.3333, 0.6667, 0.0679], ["N", 0.3333, 0.1667, 0.0679], ["N", 0.5, 0.5, 0.0679], ["N", 0.6667, 0.8333, 0.0679], ["N", 0.5, 0.0, 0.0679], ["N", 0.6667, 0.3333, 0.0679], ["N", 0.8333, 0.6667, 0.0679], ["N", 0.8333, 0.1667, 0.0679], ["Ga", 0.0, 0.5, 0.109], ["Ga", 0.1667, 0.8333, 0.109], ["Ga", 0.0, 0.0, 0.109], ["Ga", 0.1667, 0.3333, 0.109], ["Ga", 0.3333, 0.6667, 0.109], ["Ga", 0.3333, 0.1667, 0.109], ["Ga", 0.5, 0.5, 0.109], ["Ga", 0.6667, 0.8333, 0.109], ["Ga", 0.5, 0.0, 0.109], ["Ga", 0.6667, 0.3333, 0.109], ["Ga", 0.8333, 0.6667, 0.109], ["Ga", 0.8333, 0.1667, 0.109], ["N", 0.1667, 0.6667, 0.1224], ["N", 0.3333, 1.0, 0.1224], ["N", 0.1667, 0.1667, 0.1224], ["N", 0.3333, 0.5, 0.1224], ["N", 0.5, 0.8333, 0.1224], ["N", 0.5, 0.3333, 0.1224], ["N", 0.6667, 0.6667, 0.1224], ["N", 0.8333, 1.0, 0.1224], ["N", 0.6667, 0.1667, 0.1224], ["N", 0.8333, 0.5, 0.1224], ["N", 0.0, 0.8333, 0.1224], ["N", 1.0, 0.3333, 0.1224], ["Ga", 0.1667, 0.6667, 0.1635], ["Ga", 0.3333, 1.0, 0.1635], ["Ga", 0.1667, 0.1667, 0.1635], ["Ga", 0.3333, 0.5, 0.1635], ["Ga", 0.5, 0.8333, 0.1635], ["Ga", 0.5, 0.3333, 0.1635], ["Ga", 0.6667, 0.6667, 0.1635], ["Ga", 0.8333, 1.0, 0.1635], ["Ga", 0.6667, 0.1667, 0.1635], ["Ga", 0.8333, 0.5, 0.1635], ["Ga", 0.0, 0.8333, 0.1635], ["Ga", 1.0, 0.3333, 0.1635], ["N", 0.0, 0.5, 0.1769], ["N", 0.1667, 0.8333, 0.1769], ["N", 0.0, 0.0, 0.1769], ["N", 0.1667, 0.3333, 0.1769], ["N", 0.3333, 0.6667, 0.1769], ["N", 0.3333, 0.1667, 0.1769], ["N", 0.5, 0.5, 0.1769], ["N", 0.6667, 0.8333, 0.1769], ["N", 0.5, 0.0, 0.1769], ["N", 0.6667, 0.3333, 0.1769], ["N", 0.8333, 0.6667, 0.1769], ["N", 0.8333, 0.1667, 0.1769], ["Ga", 0.0, 0.5, 0.218], ["Ga", 0.1667, 0.8333, 0.218], ["Ga", 0.0, 0.0, 0.218], ["Ga", 0.1667, 0.3333, 0.218], ["Ga", 0.3333, 0.6667, 0.218], ["Ga", 0.3333, 0.1667, 0.218], ["Ga", 0.5, 0.5, 0.218], ["Ga", 0.6667, 0.8333, 0.218], ["Ga", 0.5, 0.0, 0.218], ["Ga", 0.6667, 0.3333, 0.218], ["Ga", 0.8333, 0.6667, 0.218], ["Ga", 0.8333, 0.1667, 0.218], ["N", 0.1667, 0.6667, 0.2314], ["N", 0.3333, 1.0, 0.2314], ["N", 0.1667, 0.1667, 0.2314], ["N", 0.3333, 0.5, 0.2314], ["N", 0.5, 0.8333, 0.2314], ["N", 0.5, 0.3333, 0.2314], ["N", 0.6667, 0.6667, 0.2314], ["N", 0.8333, 1.0, 0.2314], ["N", 0.6667, 0.1667, 0.2314], ["N", 0.8333, 0.5, 0.2314], ["N", 0.0, 0.8333, 0.2314], ["N", 1.0, 0.3333, 0.2314], ["H", 0.3333, 1.0, 0.2528], ["H", 0.1667, 0.1667, 0.2528], ["H", 0.3333, 0.5, 0.2528], ["H", 0.5, 0.8333, 0.2528], ["H", 0.6667, 0.6667, 0.2528], ["H", 0.6667, 0.1667, 0.2528], ["H", 0.8333, 0.5, 0.2528], ["H", 0.0, 0.8333, 0.2528], ["H", 1.0, 0.3333, 0.2528], ["Si", 0.657, 0.5524, 0.784], ["O", 0.7191, 0.6642, 0.7592], ["Si", 0.9575, 0.6305, 0.8832], ["O", 0.1627, 0.4607, 0.8311], ["O", 0.999, 0.9533, 0.6276], ["O", 0.5915, 0.1472, 0.7677], ["Si", 0.0733, 0.9907, 0.759], ["Si", 0.8056, 0.7086, 0.8427], ["O", 0.8475, 0.6336, 0.7161], ["O", 0.6497, 0.3637, 0.9641], ["O", 0.797, 0.2124, 0.9664], ["O", 0.0003, 0.4967, 0.7144], ["O", 0.1509, 0.903, 0.7675], ["O", 0.521, 0.0032, 0.964], ["O", 0.824, 0.6069, 0.8647], ["Si", 0.3255, 0.5795, 0.8391], ["O", 0.8127, 0.8793, 0.9115], ["O", 0.3256, 0.6829, 0.8634], ["Si", 0.8262, 0.155, 0.6633], ["O", 0.2465, 0.9871, 0.8393], ["O", 0.9139, 0.3176, 0.9212], ["Si", 0.3572, 0.1916, 0.6597], ["O", 0.8537, 0.3262, 0.7786], ["O", 0.2903, 0.0307, 0.6691], ["O", 0.3543, 0.7936, 0.9135], ["O", 0.4354, 0.9626, 0.869], ["O", 0.7921, 0.7865, 0.6603], ["Si", 0.4453, 0.8235, 0.6493], ["Si", 0.3319, 0.4134, 0.6904], ["Si", 0.5247, 0.2775, 0.9429], ["O", 0.4696, 0.9976, 0.8141], ["Lu", 0.4387, 0.3587, 0.8251], ["O", 0.3887, 0.6833, 0.8121], ["O", 0.7037, 0.3471, 0.6272], ["Si", 0.9569, 0.3422, 0.9539], ["Si", 0.7152, 0.8473, 0.6798], ["O", 0.9387, 0.0204, 0.9593], ["O", 0.8808, 0.6724, 0.6243], ["Si", 0.2141, 0.8738, 0.6571], ["O", 0.3773, 0.5505, 0.919], ["O", 0.3768, 0.1603, 0.9589], ["O", 0.5202, 0.2765, 0.6695], ["Si", 0.0504, 0.3126, 0.8459], ["Si", 0.569, 0.0153, 0.7878], ["O", 0.0775, 0.3372, 0.7354], ["O", 0.2344, 0.4069, 0.6263], ["O", 0.7178, 0.6192, 0.8152], ["O", 0.9607, 0.8371, 0.8355], ["O", 0.5139, 0.9518, 0.6275], ["O", 0.7887, 0.4386, 0.6789], ["O", 0.7106, 0.7806, 0.7106], ["O", 0.3497, 0.2008, 0.6263], ["O", 0.7235, 0.7716, 0.8591], ["Si", 0.1064, 0.8368, 0.84], ["O", 0.1476, 0.5441, 0.9167], ["O", 0.1136, 0.7462, 0.8142], ["O", 0.8864, 0.7344, 0.9611], ["O", 0.7279, 0.0364, 0.9284], ["Si", 0.3875, 0.5271, 0.6366], ["O", 0.4341, 0.5322, 0.6684], ["O", 0.5615, 0.8136, 0.6682], ["Lu", 0.3146, 0.9579, 0.9363], ["O", 0.9477, 0.2806, 0.6817], ["Si", 0.4257, 0.8206, 0.8815], ["Si", 0.7092, 0.3122, 0.7642], ["O", 0.5128, 0.5279, 0.9614], ["O", 0.5046, 0.8632, 0.7722], ["O", 0.0169, 0.2409, 0.7895], ["Si", 0.0938, 0.1604, 0.8049], ["O", 0.2161, 0.8536, 0.6239], ["O", 0.0675, 0.3289, 0.8792], ["O", 0.0849, 0.3191, 0.9624], ["O", 0.5734, 0.8323, 0.8874], ["O", 0.9599, 0.4875, 0.878], ["O", 0.7297, 0.0668, 0.798], ["O", 0.7438, 0.3647, 0.7324], ["O", 0.897, 0.2728, 0.8328], ["O", 0.3183, 0.672, 0.9618], ["O", 0.487, 0.3655, 0.9208], ["O", 0.2353, 0.7258, 0.7711], ["O", 0.8044, 0.016, 0.6791], ["Si", 0.9317, 0.806, 0.6448], ["O", 0.9406, 0.8873, 0.7396], ["Si", 0.3696, 0.7084, 0.7796], ["O", 0.2079, 0.4552, 0.6907], ["O", 0.0169, 0.0094, 0.7904], ["Si", 0.4157, 0.0466, 0.8418], ["Si", 0.8055, 0.7412, 0.7307], ["O", 0.2774, 0.2614, 0.6757], ["Si", 0.3016, 0.6342, 0.9297], ["O", 0.0492, 0.8043, 0.6661], ["Lu", 0.293, 0.3553, 0.7558], ["Si", 0.6728, 0.3086, 0.6598], ["Si", 0.6825, 0.7756, 0.8916], ["Si", 0.0256, 0.4213, 0.8987], ["O", 0.9768, 0.6174, 0.768], ["O", 0.4896, 0.4738, 0.7858], ["O", 0.4036, 0.4232, 0.7197], ["O", 0.6694, 0.8305, 0.9613], ["Si", 0.844, 0.4884, 0.7101], ["O", 0.9745, 0.4855, 0.9653], ["O", 0.6238, 0.6259, 0.9069], ["O", 0.406, 0.4988, 0.8472], ["O", 0.6904, 0.1738, 0.6668], ["O", 0.3143, 0.8095, 0.6676], ["O", 0.259, 0.2517, 0.7999], ["Si", 0.6571, 0.1089, 0.9453], ["Lu", 0.0736, 0.4936, 0.7607], ["Si", 0.7948, 0.9412, 0.9415], ["O", 0.0701, 0.179, 0.838], ["O", 0.8669, 0.1623, 0.6304], ["Si", 0.0556, 0.3826, 0.7044], ["O", 0.0972, 0.7604, 0.8694], ["O", 0.1764, 0.1387, 0.7464], ["Si", 0.1082, 0.7538, 0.7804], ["O", 0.3049, 0.5588, 0.7636], ["O", 0.1521, 0.7999, 0.9621], ["O", 0.9553, 0.6555, 0.9163], ["O", 0.6783, 0.4157, 0.7823], ["O", 0.1196, 0.9216, 0.9236], ["Si", 0.0169, 0.7785, 0.9404], ["O", 0.4855, 0.2116, 0.8427], ["Si", 0.5023, 0.5196, 0.9281], ["O", 0.5753, 0.1742, 0.9263], ["O", 0.5216, 0.5433, 0.6206], ["O", 0.3799, 0.6759, 0.6284], ["Si", 0.8672, 0.2186, 0.8006]]}, "structure_after_r2scan": {"lattice_angstrom": [[9.567, 5.524, 0.0], [-9.567, 5.524, 0.0], [0.0, 0.0, 47.656]], "sites_fractional": [["Ga", 0.001, 0.4991, 0.5835], ["Ga", 0.1715, 0.838, 0.5881], ["Ga", 0.0046, 0.995, 0.5911], ["Ga", 0.1787, 0.339, 0.5908], ["Ga", 0.3394, 0.6655, 0.588], ["Ga", 0.3384, 0.1684, 0.5895], ["Ga", 0.5079, 0.501, 0.5846], ["Ga", 0.6706, 0.8316, 0.5825], ["Ga", 0.5017, 0.9951, 0.5912], ["Ga", 0.6693, 0.3313, 0.5907], ["Ga", 0.843, 0.6677, 0.5878], ["Ga", 0.8366, 0.1653, 0.5933], ["N", 0.1714, 0.6662, 0.576], ["N", 0.3422, 0.0036, 0.5753], ["N", 0.1679, 0.167, 0.577], ["N", 0.3382, 0.5026, 0.5732], ["N", 0.5027, 0.8312, 0.5745], ["N", 0.5067, 0.3326, 0.5747], ["N", 0.6787, 0.6702, 0.5734], ["N", 0.8387, 0.0015, 0.5767], ["N", 0.6703, 0.1627, 0.5775], ["N", 0.8342, 0.4964, 0.5745], ["N", 0.0072, 0.835, 0.5737], ["N", 0.0045, 0.3318, 0.5774], ["Ga", 0.1681, 0.6679, 0.534], ["Ga", 0.3354, 0.0015, 0.5348], ["Ga", 0.1669, 0.1665, 0.5356], ["Ga", 0.3329, 0.5, 0.5335], ["Ga", 0.4992, 0.8337, 0.5336], ["Ga", 0.5008, 0.3318, 0.5343], ["Ga", 0.6686, 0.6666, 0.5329], ["Ga", 0.8364, 0.0024, 0.5347], ["Ga", 0.667, 0.1658, 0.536], ["Ga", 0.8316, 0.4991, 0.5338], ["Ga", 0.0011, 0.8343, 0.534], ["Ga", 0.0007, 0.3313, 0.535], ["N", 0.0, 0.5, 0.5208], ["N", 0.1667, 0.8333, 0.5208], ["N", 0.0, 0.0, 0.5208], ["N", 0.1667, 0.3333, 0.5208], ["N", 0.3333, 0.6667, 0.5208], ["N", 0.3333, 0.1667, 0.5208], ["N", 0.5, 0.5, 0.5208], ["N", 0.6667, 0.8333, 0.5208], ["N", 0.5, 0.0, 0.5208], ["N", 0.6667, 0.3333, 0.5208], ["N", 0.8333, 0.6667, 0.5208], ["N", 0.8333, 0.1667, 0.5208], ["Ga", 0.0, 0.5, 0.4798], ["Ga", 0.1667, 0.8333, 0.4798], ["Ga", 0.0, 0.0, 0.4798], ["Ga", 0.1667, 0.3333, 0.4798], ["Ga", 0.3333, 0.6667, 0.4798], ["Ga", 0.3333, 0.1667, 0.4798], ["Ga", 0.5, 0.5, 0.4798], ["Ga", 0.6667, 0.8333, 0.4798], ["Ga", 0.5, 0.0, 0.4798], ["Ga", 0.6667, 0.3333, 0.4798], ["Ga", 0.8333, 0.6667, 0.4798], ["Ga", 0.8333, 0.1667, 0.4798], ["N", 0.1667, 0.6667, 0.4663], ["N", 0.3333, 1.0, 0.4663], ["N", 0.1667, 0.1667, 0.4663], ["N", 0.3333, 0.5, 0.4663], ["N", 0.5, 0.8333, 0.4663], ["N", 0.5, 0.3333, 0.4663], ["N", 0.6667, 0.6667, 0.4663], ["N", 0.8333, 1.0, 0.4663], ["N", 0.6667, 0.1667, 0.4663], ["N", 0.8333, 0.5, 0.4663], ["N", 0.0, 0.8333, 0.4663], ["N", 1.0, 0.3333, 0.4663], ["Ga", 0.1667, 0.6667, 0.4253], ["Ga", 0.3333, 1.0, 0.4253], ["Ga", 0.1667, 0.1667, 0.4253], ["Ga", 0.3333, 0.5, 0.4253], ["Ga", 0.5, 0.8333, 0.4253], ["Ga", 0.5, 0.3333, 0.4253], ["Ga", 0.6667, 0.6667, 0.4253], ["Ga", 0.8333, 1.0, 0.4253], ["Ga", 0.6667, 0.1667, 0.4253], ["Ga", 0.8333, 0.5, 0.4253], ["Ga", 0.0, 0.8333, 0.4253], ["Ga", 1.0, 0.3333, 0.4253], ["N", 0.0, 0.5, 0.4118], ["N", 0.1667, 0.8333, 0.4118], ["N", 0.0, 0.0, 0.4118], ["N", 0.1667, 0.3333, 0.4118], ["N", 0.3333, 0.6667, 0.4118], ["N", 0.3333, 0.1667, 0.4118], ["N", 0.5, 0.5, 0.4118], ["N", 0.6667, 0.8333, 0.4118], ["N", 0.5, 0.0, 0.4118], ["N", 0.6667, 0.3333, 0.4118], ["N", 0.8333, 0.6667, 0.4118], ["N", 0.8333, 0.1667, 0.4118], ["Ga", 0.0, 0.5, 0.3708], ["Ga", 0.1667, 0.8333, 0.3708], ["Ga", 0.0, 0.0, 0.3708], ["Ga", 0.1667, 0.3333, 0.3708], ["Ga", 0.3333, 0.6667, 0.3708], ["Ga", 0.3333, 0.1667, 0.3708], ["Ga", 0.5, 0.5, 0.3708], ["Ga", 0.6667, 0.8333, 0.3708], ["Ga", 0.5, 0.0, 0.3708], ["Ga", 0.6667, 0.3333, 0.3708], ["Ga", 0.8333, 0.6667, 0.3708], ["Ga", 0.8333, 0.1667, 0.3708], ["N", 0.1667, 0.6667, 0.3573], ["N", 0.3333, 1.0, 0.3573], ["N", 0.1667, 0.1667, 0.3573], ["N", 0.3333, 0.5, 0.3573], ["N", 0.5, 0.8333, 0.3573], ["N", 0.5, 0.3333, 0.3573], ["N", 0.6667, 0.6667, 0.3573], ["N", 0.8333, 1.0, 0.3573], ["N", 0.6667, 0.1667, 0.3573], ["N", 0.8333, 0.5, 0.3573], ["N", 0.0, 0.8333, 0.3573], ["N", 1.0, 0.3333, 0.3573], ["H", 0.3333, 1.0, 0.3359], ["H", 0.1667, 0.1667, 0.3359], ["H", 0.3333, 0.5, 0.3359], ["H", 0.5, 0.8333, 0.3359], ["H", 0.6667, 0.6667, 0.3359], ["H", 0.6667, 0.1667, 0.3359], ["H", 0.8333, 0.5, 0.3359], ["H", 0.0, 0.8333, 0.3359], ["H", 1.0, 0.3333, 0.3359], ["Ga", 0.9945, 0.5023, 0.0025], ["Ga", 0.1577, 0.8276, 0.0009], ["Ga", 0.9867, 0.002, 0.9961], ["Ga", 0.154, 0.3319, 0.9985], ["Ga", 0.3266, 0.6638, 0.9998], ["Ga", 0.3336, 0.1666, 0.9986], ["Ga", 0.4974, 0.5024, 0.9994], ["Ga", 0.661, 0.83, 0.9993], ["Ga", 0.4979, 0.9974, 0.0025], ["Ga", 0.6636, 0.3401, 0.0016], ["Ga", 0.8347, 0.6741, 0.9976], ["Ga", 0.8233, 0.168, 0.0049], ["N", 0.1633, 0.6662, 0.0146], ["N", 0.328, 0.9972, 0.0125], ["N", 0.1622, 0.1654, 0.0099], ["N", 0.3256, 0.496, 0.0123], ["N", 0.4948, 0.8284, 0.0137], ["N", 0.492, 0.3335, 0.0137], ["N", 0.6662, 0.6668, 0.013], ["N", 0.8251, 0.0005, 0.0139], ["N", 0.657, 0.1694, 0.0155], ["N", 0.8295, 0.5072, 0.014], ["N", 0.9982, 0.8419, 0.0129], ["N", 0.9927, 0.333, 0.0156], ["Ga", 0.1669, 0.6668, 0.0549], ["Ga", 0.3322, 0.9998, 0.0541], ["Ga", 0.1655, 0.1659, 0.0527], ["Ga", 0.3322, 0.4992, 0.0536], ["Ga", 0.4998, 0.8319, 0.0545], ["Ga", 0.4983, 0.3334, 0.0543], ["Ga", 0.6674, 0.6665, 0.0538], ["Ga", 0.8327, 0.9989, 0.0545], ["Ga", 0.6652, 0.1674, 0.0557], ["Ga", 0.8328, 0.5019, 0.0545], ["Ga", 0.9991, 0.8347, 0.0537], ["Ga", 0.0002, 0.3339, 0.0555], ["N", 0.0, 0.5, 0.0679], ["N", 0.1667, 0.8333, 0.0679], ["N", 0.0, 0.0, 0.0679], ["N", 0.1667, 0.3333, 0.0679], ["N", 0.3333, 0.6667, 0.0679], ["N", 0.3333, 0.1667, 0.0679], ["N", 0.5, 0.5, 0.0679], ["N", 0.6667, 0.8333, 0.0679], ["N", 0.5, 0.0, 0.0679], ["N", 0.6667, 0.3333, 0.0679], ["N", 0.8333, 0.6667, 0.0679], ["N", 0.8333, 0.1667, 0.0679], ["Ga", 0.0, 0.5, 0.109], ["Ga", 0.1667, 0.8333, 0.109], ["Ga", 0.0, 0.0, 0.109], ["Ga", 0.1667, 0.3333, 0.109], ["Ga", 0.3333, 0.6667, 0.109], ["Ga", 0.3333, 0.1667, 0.109], ["Ga", 0.5, 0.5, 0.109], ["Ga", 0.6667, 0.8333, 0.109], ["Ga", 0.5, 0.0, 0.109], ["Ga", 0.6667, 0.3333, 0.109], ["Ga", 0.8333, 0.6667, 0.109], ["Ga", 0.8333, 0.1667, 0.109], ["N", 0.1667, 0.6667, 0.1224], ["N", 0.3333, 1.0, 0.1224], ["N", 0.1667, 0.1667, 0.1224], ["N", 0.3333, 0.5, 0.1224], ["N", 0.5, 0.8333, 0.1224], ["N", 0.5, 0.3333, 0.1224], ["N", 0.6667, 0.6667, 0.1224], ["N", 0.8333, 1.0, 0.1224], ["N", 0.6667, 0.1667, 0.1224], ["N", 0.8333, 0.5, 0.1224], ["N", 0.0, 0.8333, 0.1224], ["N", 1.0, 0.3333, 0.1224], ["Ga", 0.1667, 0.6667, 0.1635], ["Ga", 0.3333, 1.0, 0.1635], ["Ga", 0.1667, 0.1667, 0.1635], ["Ga", 0.3333, 0.5, 0.1635], ["Ga", 0.5, 0.8333, 0.1635], ["Ga", 0.5, 0.3333, 0.1635], ["Ga", 0.6667, 0.6667, 0.1635], ["Ga", 0.8333, 1.0, 0.1635], ["Ga", 0.6667, 0.1667, 0.1635], ["Ga", 0.8333, 0.5, 0.1635], ["Ga", 0.0, 0.8333, 0.1635], ["Ga", 1.0, 0.3333, 0.1635], ["N", 0.0, 0.5, 0.1769], ["N", 0.1667, 0.8333, 0.1769], ["N", 0.0, 0.0, 0.1769], ["N", 0.1667, 0.3333, 0.1769], ["N", 0.3333, 0.6667, 0.1769], ["N", 0.3333, 0.1667, 0.1769], ["N", 0.5, 0.5, 0.1769], ["N", 0.6667, 0.8333, 0.1769], ["N", 0.5, 0.0, 0.1769], ["N", 0.6667, 0.3333, 0.1769], ["N", 0.8333, 0.6667, 0.1769], ["N", 0.8333, 0.1667, 0.1769], ["Ga", 0.0, 0.5, 0.218], ["Ga", 0.1667, 0.8333, 0.218], ["Ga", 0.0, 0.0, 0.218], ["Ga", 0.1667, 0.3333, 0.218], ["Ga", 0.3333, 0.6667, 0.218], ["Ga", 0.3333, 0.1667, 0.218], ["Ga", 0.5, 0.5, 0.218], ["Ga", 0.6667, 0.8333, 0.218], ["Ga", 0.5, 0.0, 0.218], ["Ga", 0.6667, 0.3333, 0.218], ["Ga", 0.8333, 0.6667, 0.218], ["Ga", 0.8333, 0.1667, 0.218], ["N", 0.1667, 0.6667, 0.2314], ["N", 0.3333, 1.0, 0.2314], ["N", 0.1667, 0.1667, 0.2314], ["N", 0.3333, 0.5, 0.2314], ["N", 0.5, 0.8333, 0.2314], ["N", 0.5, 0.3333, 0.2314], ["N", 0.6667, 0.6667, 0.2314], ["N", 0.8333, 1.0, 0.2314], ["N", 0.6667, 0.1667, 0.2314], ["N", 0.8333, 0.5, 0.2314], ["N", 0.0, 0.8333, 0.2314], ["N", 1.0, 0.3333, 0.2314], ["H", 0.3333, 1.0, 0.2528], ["H", 0.1667, 0.1667, 0.2528], ["H", 0.3333, 0.5, 0.2528], ["H", 0.5, 0.8333, 0.2528], ["H", 0.6667, 0.6667, 0.2528], ["H", 0.6667, 0.1667, 0.2528], ["H", 0.8333, 0.5, 0.2528], ["H", 0.0, 0.8333, 0.2528], ["H", 1.0, 0.3333, 0.2528], ["Si", 0.6638, 0.5513, 0.7846], ["O", 0.7201, 0.6556, 0.7585], ["Si", 0.9564, 0.625, 0.8827], ["O", 0.1694, 0.4546, 0.83], ["O", 0.9971, 0.949, 0.6277], ["O", 0.5919, 0.1461, 0.7692], ["Si", 0.0817, 0.9828, 0.7585], ["Si", 0.8052, 0.7114, 0.8436], ["O", 0.8506, 0.6294, 0.7154], ["O", 0.6496, 0.3593, 0.964], ["O", 0.7971, 0.2088, 0.9661], ["O", 0.0004, 0.488, 0.7147], ["O", 0.1606, 0.8937, 0.765], ["O", 0.5215, 0.0004, 0.9639], ["O", 0.8236, 0.6053, 0.8645], ["Si", 0.3322, 0.5703, 0.8393], ["O", 0.8114, 0.8742, 0.9115], ["O", 0.3267, 0.6726, 0.8633], ["Si", 0.8287, 0.1497, 0.6633], ["O", 0.2449, 0.9792, 0.8387], ["O", 0.9138, 0.3096, 0.9207], ["Si", 0.3608, 0.1884, 0.6599], ["O", 0.8573, 0.3178, 0.7785], ["O", 0.2912, 0.0274, 0.6694], ["O", 0.3471, 0.7835, 0.9134], ["O", 0.4297, 0.9521, 0.8694], ["O", 0.7894, 0.7776, 0.6599], ["Si", 0.4458, 0.8202, 0.6496], ["Si", 0.3324, 0.4092, 0.6903], ["Si", 0.525, 0.2732, 0.9428], ["O", 0.4677, 0.9875, 0.8146], ["Lu", 0.4405, 0.3483, 0.8254], ["O", 0.4073, 0.6744, 0.8129], ["O", 0.706, 0.3432, 0.6275], ["Si", 0.9572, 0.3382, 0.9534], ["Si", 0.715, 0.8401, 0.6796], ["O", 0.9386, 0.0158, 0.9593], ["O", 0.8849, 0.6695, 0.6241], ["Si", 0.2145, 0.871, 0.6573], ["O", 0.373, 0.5424, 0.9193], ["O", 0.3777, 0.1562, 0.959], ["O", 0.5229, 0.2711, 0.6701], ["Si", 0.0561, 0.307, 0.8451], ["Si", 0.5679, 0.0101, 0.7882], ["O", 0.0845, 0.3338, 0.7358], ["O", 0.2365, 0.4031, 0.6264], ["O", 0.731, 0.6309, 0.8145], ["O", 0.9583, 0.8513, 0.8411], ["O", 0.5148, 0.948, 0.6276], ["O", 0.7915, 0.4312, 0.6795], ["O", 0.7146, 0.7771, 0.7106], ["O", 0.3565, 0.1966, 0.6264], ["O", 0.7091, 0.7594, 0.8596], ["Si", 0.0975, 0.8367, 0.8407], ["O", 0.1435, 0.5355, 0.9167], ["O", 0.0736, 0.7415, 0.8135], ["O", 0.8855, 0.7288, 0.9609], ["O", 0.7278, 0.0321, 0.9284], ["Si", 0.3881, 0.525, 0.6368], ["O", 0.4345, 0.5301, 0.6686], ["O", 0.5607, 0.8083, 0.6686], ["Lu", 0.3131, 0.9545, 0.9352], ["O", 0.9482, 0.27, 0.6829], ["Si", 0.4211, 0.8107, 0.8817], ["Si", 0.7133, 0.3099, 0.7654], ["O", 0.5078, 0.5196, 0.9618], ["O", 0.5013, 0.8589, 0.7723], ["O", 0.0139, 0.221, 0.7887], ["Si", 0.0971, 0.1489, 0.8047], ["O", 0.2166, 0.8522, 0.624], ["O", 0.0707, 0.3264, 0.8784], ["O", 0.0852, 0.3164, 0.9625], ["O", 0.5692, 0.827, 0.8893], ["O", 0.9558, 0.4801, 0.8778], ["O", 0.728, 0.0582, 0.7983], ["O", 0.7444, 0.362, 0.7334], ["O", 0.903, 0.267, 0.832], ["O", 0.3143, 0.6646, 0.9619], ["O", 0.4855, 0.3603, 0.9209], ["O", 0.2314, 0.7113, 0.7798], ["O", 0.8055, 0.0083, 0.6782], ["Si", 0.9319, 0.8016, 0.6448], ["O", 0.9442, 0.8804, 0.74], ["Si", 0.374, 0.7024, 0.7814], ["O", 0.2074, 0.4491, 0.6904], ["O", 0.0298, 0.9965, 0.7909], ["Si", 0.413, 0.0363, 0.842], ["Si", 0.8089, 0.7358, 0.7306], ["O", 0.2802, 0.2588, 0.6751], ["Si", 0.2968, 0.6262, 0.9298], ["O", 0.0497, 0.8018, 0.6663], ["Lu", 0.2979, 0.3515, 0.7561], ["Si", 0.6755, 0.3035, 0.6602], ["Si", 0.678, 0.7696, 0.8924], ["Si", 0.0237, 0.4143, 0.898], ["O", 0.9826, 0.6115, 0.7655], ["O", 0.4959, 0.469, 0.7866], ["O", 0.4047, 0.4187, 0.7194], ["O", 0.6698, 0.8269, 0.9614], ["Si", 0.8462, 0.4829, 0.7107], ["O", 0.9732, 0.4808, 0.9649], ["O", 0.622, 0.6215, 0.9081], ["O", 0.406, 0.4848, 0.8487], ["O", 0.6924, 0.1678, 0.6669], ["O", 0.3147, 0.8066, 0.6678], ["O", 0.2621, 0.2455, 0.7997], ["Si", 0.6573, 0.1053, 0.945], ["Lu", 0.0781, 0.4876, 0.7619], ["Si", 0.7949, 0.937, 0.9415], ["O", 0.0754, 0.1727, 0.8377], ["O", 0.8709, 0.1624, 0.6304], ["Si", 0.057, 0.3758, 0.705], ["O", 0.0968, 0.753, 0.8687], ["O", 0.1807, 0.1333, 0.7465], ["Si", 0.1042, 0.7465, 0.7805], ["O", 0.3099, 0.5582, 0.7635], ["O", 0.1518, 0.7981, 0.962], ["O", 0.9546, 0.6501, 0.9159], ["O", 0.689, 0.416, 0.7843], ["O", 0.1176, 0.9157, 0.9231], ["Si", 0.0156, 0.7726, 0.9401], ["O", 0.486, 0.2012, 0.8437], ["Si", 0.4987, 0.5131, 0.9285], ["O", 0.5764, 0.1714, 0.926], ["O", 0.5233, 0.5445, 0.6207], ["O", 0.3787, 0.6729, 0.6286], ["Si", 0.8687, 0.2075, 0.8002]]}, "definitions": "The barrier for holes is the channel's valence edge less the insulator's, and that for electrons is the insulator's conduction edge less the channel's. By our own rule, the glass's valence edge passes over one filled level for every 20 anions, which in oxides usually puts it 0.2 to 0.7 eV under the highest, and with nitrogen can put it further. Its conduction edge passes over up to as many empty levels that are spread over fewer than ten atoms.", "run_times": ["r²SCAN and HSE06 on the channel's crystal (4 atoms): 11 s on 16 vCPUs (Intel Xeon).", "melt, quench and vibrations of the glass with PET-MAD, 6 runs (115 atoms): 2,272 to 2,447 s each on 4 vCPUs (AMD EPYC).", "r²SCAN relaxation of the glass in the DFT code, 6 runs (115 atoms): 280 to 426 s each on 16 vCPUs (AMD EPYC, Intel Xeon).", "levels of the glass in the DFT code, once with HSE06 and twice with dielectric-dependent PBE0, 6 runs (115 atoms): 407 to 612 s each on 16 vCPUs (AMD EPYC, Intel Xeon).", "melt and quench of the insulator on the channel with PET-MAD, 10 runs (295 atoms): 1,513 to 5,399 s each on 16 vCPUs (AMD EPYC).", "r²SCAN relaxation of the stack in the DFT code, 10 runs (385 atoms): 357 to 681 s each on 16 vCPUs (AMD EPYC, Intel Xeon)."]}